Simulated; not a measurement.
{"property": "hyperfine couplings of a paramagnetic defect, as ESR and ENDOR would see them", "host": "β-Ga₂O₃", "formula": "Ga2O3", "defect": "Tc on a site of Ga", "symbol": "Tc_Ga", "charge": 3, "spin_S": "1/2", "lies_on": "site 1 of Ga's 2 kinds (4 O at a mean 1.84 Å in the crystal)", "method": "Every coupling is calculated by DFT, and not measured, in the plane-wave PAW program VASP 6.6.1 (a patched build), with the tensors as in Szász, Hornos, Marsman and Gali (Phys. Rev. B 88, 075202). Each is under its method's name: the screened hybrid HSE06; DD-PBE0, an unscreened hybrid with a share of 1/ε∞ = 0.265 of exact exchange (with ε∞ from r²SCAN in our DFT code); the meta-GGA r²SCAN; or the GGA PBEsol. With less exact exchange a trapped carrier tends to spread further. The cell has 170 sites, on r²SCAN's lattice from our DFT code, with the Γ point alone, a cutoff of 405 eV and the PAW files Ga_d_GW, O and Tc_sv_GW. The starting structure and the spin came from an earlier search over sites, shapes and spins, in r²SCAN and HSE06 in our DFT code. HSE06 relaxed it at that spin, aiming at forces under 0.05 eV/Å. Each method was then made self-consistent at that one structure and spin, from HSE06's orbitals. The contact term includes VASP's perturbative term for the core's polarisation at O and Tc, which VASP finds with a GGA's potential in every method. It leaves out the frozen core's polarisation at Ga. The calculation is scalar-relativistic, with no spin–orbit coupling, and so has no g shift and no orbital term. It has no vibrations either. Nuclear spins, moments and abundances are from EasySpin's table, after Stone (IAEA INDC(NDS)-0658 and 0650).", "lab_check": "For transition-metal guests' own nuclei, the method missed its check against 28 measured couplings: HSE06's median error in a coupling's size was 39%, with 8 within 30%. DD-PBE0's was 39%, r²SCAN's 51% and PBEsol's 48%. Even the 16 d³ and d⁵ ions of V to Fe, which have little orbital moment, were all too small in size in HSE06, by 30 to 57%. The 5 d⁷ and d⁸ ions of Co, Ni and Cu, whose orbital term is left out, were all too large, by 15 to 216%. For nuclei other than transition-metal guests' own, the method passed its check against 73 measured couplings of 45 centres: HSE06's median error in a coupling's size was 7%, with 65 within 30%. DD-PBE0's was 7%, r²SCAN's 10% and PBEsol's 19%. HSE06's median error in 16 measured quadrupole couplings' sizes was 8%, and 58 of 71 centres had the point group of their source's model. Signs weren't checked, and many of the measured values were read from abstracts or from others' tables. Another 8 measured centres have no finished calculation.", "known_error": "In tests in HSE06 on a few centres, the largest coupling of the atom with the most spin changed by up to 7% in a cell twice as large (5 centres, in SiC, AlN, Si₃N₄ and HfO₂), by up to 3% with a higher cutoff and finer grids (9 centres), and by under 1% when relaxed further (10). In the first two of those tests, weaker couplings changed by up to 11% and 6%. All of those were at the Γ point. For five more centres in smaller cells of InGaZnO₄, In₂O₃ and ZnO, three of them at a mean-value point, the higher cutoff and finer grids changed none by over 4%. In narrower gaps the spin reaches further, and the errors are larger: for Se⁺ in Si, in PBEsol, 512 sites on a mesh changed the nearest Si's coupling by about 20%, and a weaker one by over a factor of two. Each PAW file was tested on a few small radicals or free ions, against all-electron X2C in PySCF in the same functional, with the coupling's operator by our own code. Each isotope below has VASP's error in a for the worst test with s-like spin, and for the worst with pure p or d spin, whose a comes from polarisation alone, where there was such a test. Those errors are percentages of the all-electron HSE06 value, and a positive one lies on the side away from zero. With p or d spin, much of r²SCAN's and PBEsol's difference from HSE06 in a is this error in the core's treatment, so b and the atoms' spins compare the functionals more fairly. The field gradients weren't tested in that way. Quadrupole couplings of B, Zn, Ga, Ge and In may be somewhat off. Searching 47 defects again, with three times the random moves, found a state that was over 0.1 eV lower at 5 of their 154 stable charges (3%), all in oxides.", "definitions": "Couplings are for H = S·A·I, with the state's whole spin S, and include the sign of the isotope's magnetic moment. The isotropic part a is the contact term. The axial part b is half of the dipolar principal value of largest size, so an axial tensor has a + 2b along its axis and a − b across it. At g = 2, 28.0 MHz splits a line by 1 mT. Vzz is the electric field gradient's principal value of largest size, and η is |Vxx − Vyy|/|Vzz|. In the methods other than HSE06, b and Vzz are from the principal values whose axes lie nearest to HSE06's. An atom's spin is the net spin, in electrons, of all the space that is nearer to it than to any other atom, so a vacancy's is shared among its neighbours. The parts by angular momentum are those within its PAW sphere, which misses much of a diffuse orbital and can take in some of a neighbour's. Places are in Å from the defect's middle. They and the axes are in the Cartesian frame of the primitive cell below. A small v is a vacancy.", "notes": ["Spin lies in the d shell of Tc. Except in high-spin d⁵ and octahedral d³, the missing orbital term can change its couplings by up to a factor of three, or even their sign."], "structure_in_HSE06": {"in_words": "One Tc lies on a 4-fold site of Ga, with 4 O at 1.73 to 1.76 Å.", "atoms_as_element_x_y_z_spin": ["Tc 0.00 0.00 0.00 0.69", "O -0.42 0.00 -1.68 0.07", "O -1.19 0.00 1.28 0.05", "O 0.94 -1.47 0.26 0.07", "O 0.94 1.47 0.27 0.07"]}, "spin_on_all_atoms_by_element": {"HSE06": {"Ga": 0.03, "O": 0.28, "Tc": 0.69}, "DD-PBE0": {"Ga": 0.03, "O": 0.28, "Tc": 0.7}, "r²SCAN": {"Ga": 0.03, "O": 0.29, "Tc": 0.68}, "PBEsol": {"Ga": 0.04, "O": 0.34, "Tc": 0.62}}, "isotopes": {"⁹⁹Tc": {"I": "9/2", "γ/2π_MHz/T": 9.629, "Q_barn": -0.129, "natural_abundance_percent": 0.0, "tests_on_radicals": {"with pure d spin": {"all_electron_a_in_HSE06_MHz": -621, "VASP's_error_percent": {"HSE06": 1, "r²SCAN": 2, "PBEsol": 0}}}}, "¹⁷O": {"I": "5/2", "γ/2π_MHz/T": -5.774, "Q_barn": -0.0256, "natural_abundance_percent": 0.038, "tests_on_radicals": {"with s-like spin": {"all_electron_a_in_HSE06_MHz": -275, "VASP's_error_percent": {"HSE06": 3, "r²SCAN": 15, "PBEsol": 6}}, "with pure p spin": {"all_electron_a_in_HSE06_MHz": -58.8, "VASP's_error_percent": {"HSE06": 5, "r²SCAN": 69, "PBEsol": 19}}, "VASP's_error_in_b_in_HSE06_percent": 2}}, "⁶⁹Ga": {"I": "3/2", "γ/2π_MHz/T": 10.248, "Q_barn": 0.171, "natural_abundance_percent": 60.108, "tests_on_radicals": {"with s-like spin": {"all_electron_a_in_HSE06_MHz": 1783, "VASP's_error_percent": {"HSE06": -1, "r²SCAN": -3, "PBEsol": 0}}, "with pure p spin": {"all_electron_a_in_HSE06_MHz": -310, "VASP's_error_percent": {"HSE06": 22, "r²SCAN": 31, "PBEsol": 5}}, "VASP's_error_in_b_in_HSE06_percent": -2}}}, "about_the_shells": "No symmetry was imposed on the runs. The approximate point group has those of the crystal's operations that keep the nearby atoms within 0.07 Å (0.2 Å in a flexible network, if its bonds match), and the main spins and their couplings within 15%, in HSE06 or on a mesh if one was run. Spins and tensors are averaged over it, since the supercell and its k-point often have less symmetry than the defect. Where they split like nuclei by more than that, the group found is too low. A shell is the nuclei of one element that lie about as far from the defect's middle and whose principal values match within about 5% of the largest, by symmetry or by chance. Its values are their mean, and its place, neighbours and axis are those of one of them. Only the defect's own atoms, those with the most spin and the most strongly coupled are given, and none that lies nearly as close to the defect's image in the next cell. The values are for one frozen structure, whose spin can be gathered on fewer atoms than ESR finds. A real centre that hops or tunnels between like distortions shows their average, and one on another of the host's sites may differ.", "approximate_point_group": "Cs", "shells": [{"nucleus": "⁹⁹Tc", "count": 1, "role": "the defect's own and the one with the most spin in HSE06", "place_Å": "0.00 0.00 0.00", "neighbours": "4 O at 1.73 to 1.76 Å", "spin_on_each_atom": {"HSE06": 0.692, "DD-PBE0": 0.696, "r²SCAN": 0.676, "PBEsol": 0.624}, "spin_in_its_sphere_in_HSE06": {"s": 0.006, "p": -0.003, "d": 0.675, "f": -0.001}, "isotropic_a_MHz": {"HSE06": -167, "DD-PBE0": -185, "r²SCAN": -144, "PBEsol": -55.4}, "core's_part_of_a_in_HSE06_MHz": -74.9, "axial_b_MHz": {"HSE06": 113, "DD-PBE0": 113, "r²SCAN": 102, "PBEsol": 110}, "principal_values_in_HSE06_MHz": [-355, -203, 58.6], "axis_of_b_in_HSE06": "0.97 0.00 0.24", "quadrupole_coupling_eQVzz/h_MHz": {"HSE06": -18.7, "DD-PBE0": -18.6, "r²SCAN": -18.4, "PBEsol": -18.8}, "η_in_HSE06": 0.52}, {"nucleus": "¹⁷O", "count": 1, "place_Å": "-0.42 0.00 -1.68", "from_the_nearest_atom_with_the_most_spin_Å": 1.73, "neighbours": "1 Tc at 1.73 Å and 2 Ga at 2.19 to 2.20 Å", "spin_on_each_atom": {"HSE06": 0.074, "DD-PBE0": 0.073, "r²SCAN": 0.074, "PBEsol": 0.08}, "spin_in_its_sphere_in_HSE06": {"s": 0.001, "p": 0.054}, "isotropic_a_MHz": {"HSE06": -7.62, "DD-PBE0": -7.71, "r²SCAN": -11.5, "PBEsol": -4.56}, "core's_part_of_a_in_HSE06_MHz": 9.9, "axial_b_MHz": {"HSE06": -16.2, "DD-PBE0": -16.3, "r²SCAN": -15.4, "PBEsol": -14.5}, "principal_values_in_HSE06_MHz": [-40.1, 8.8, 8.43], "axis_of_b_in_HSE06": "0.98 0.00 -0.19", "quadrupole_coupling_eQVzz/h_MHz": {"HSE06": 4.36, "DD-PBE0": 4.37, "r²SCAN": 4.19, "PBEsol": 3.83}, "η_in_HSE06": 0.52}, {"nucleus": "⁶⁹Ga", "count": 2, "place_Å": "-0.04 -3.16 -0.02", "from_the_nearest_atom_with_the_most_spin_Å": 3.16, "neighbours": "4 O at 1.81 to 1.97 Å", "spin_on_each_atom": {"HSE06": 0.006, "DD-PBE0": 0.006, "r²SCAN": 0.007, "PBEsol": 0.008}, "spin_in_its_sphere_in_HSE06": {"s": 0.002, "p": 0.005, "d": 0.002}, "isotropic_a_MHz": {"HSE06": 29.9, "DD-PBE0": 29.0, "r²SCAN": 42.9, "PBEsol": 54.8}, "axial_b_MHz": {"HSE06": 4.2, "DD-PBE0": 4.18, "r²SCAN": 4.59, "PBEsol": 5.02}, "principal_values_in_HSE06_MHz": [38.3, 25.7, 25.7], "axis_of_b_in_HSE06": "0.45 0.88 0.15", "quadrupole_coupling_eQVzz/h_MHz": {"HSE06": 54.6, "DD-PBE0": 54.8, "r²SCAN": 52.7, "PBEsol": 52.2}, "η_in_HSE06": 0.4}, {"nucleus": "¹⁷O", "count": 2, "place_Å": "0.94 -1.47 0.26", "from_the_nearest_atom_with_the_most_spin_Å": 1.76, "neighbours": "1 Tc at 1.76 Å and 2 Ga at 1.97 to 2.23 Å", "spin_on_each_atom": {"HSE06": 0.068, "DD-PBE0": 0.068, "r²SCAN": 0.071, "PBEsol": 0.076}, "spin_in_its_sphere_in_HSE06": {"p": 0.042}, "isotropic_a_MHz": {"HSE06": -1.94, "DD-PBE0": -2.03, "r²SCAN": -7.83, "PBEsol": -0.53}, "core's_part_of_a_in_HSE06_MHz": 7.98, "axial_b_MHz": {"HSE06": -15.0, "DD-PBE0": -15.1, "r²SCAN": -14.4, "PBEsol": -13.6}, "principal_values_in_HSE06_MHz": [-32.0, 15.0, 11.2], "axis_of_b_in_HSE06": "0.91 0.35 0.22", "quadrupole_coupling_eQVzz/h_MHz": {"HSE06": -3.61, "DD-PBE0": -3.63, "r²SCAN": -3.4, "PBEsol": -3.05}, "η_in_HSE06": 0.31}, {"nucleus": "¹⁷O", "count": 1, "place_Å": "-1.19 0.00 1.28", "from_the_nearest_atom_with_the_most_spin_Å": 1.75, "neighbours": "1 Tc at 1.75 Å and 1 Ga at 2.18 Å", "spin_on_each_atom": {"HSE06": 0.048, "DD-PBE0": 0.048, "r²SCAN": 0.05, "PBEsol": 0.056}, "spin_in_its_sphere_in_HSE06": {"s": 0.001, "p": 0.031}, "isotropic_a_MHz": {"HSE06": -3.06, "DD-PBE0": -3.08, "r²SCAN": -6.51, "PBEsol": -1.65}, "core's_part_of_a_in_HSE06_MHz": 5.88, "axial_b_MHz": {"HSE06": -12.4, "DD-PBE0": -12.5, "r²SCAN": -11.9, "PBEsol": -11.0}, "principal_values_in_HSE06_MHz": [-27.9, 9.6, 9.12], "axis_of_b_in_HSE06": "0.67 0.00 0.74", "quadrupole_coupling_eQVzz/h_MHz": {"HSE06": 3.39, "DD-PBE0": 3.41, "r²SCAN": 3.18, "PBEsol": 2.79}, "η_in_HSE06": 0.84}, {"nucleus": "⁶⁹Ga", "count": 2, "place_Å": "3.13 -1.51 0.68", "from_the_nearest_atom_with_the_most_spin_Å": 3.55, "neighbours": "6 O at 1.90 to 2.23 Å", "spin_on_each_atom": {"HSE06": 0.005, "DD-PBE0": 0.005, "r²SCAN": 0.006, "PBEsol": 0.007}, "spin_in_its_sphere_in_HSE06": {"s": 0.001, "p": 0.002, "d": 0.002}, "isotropic_a_MHz": {"HSE06": 20.8, "DD-PBE0": 20.1, "r²SCAN": 31.0, "PBEsol": 42.2}, "axial_b_MHz": {"HSE06": 2.15, "DD-PBE0": 2.13, "r²SCAN": 2.42, "PBEsol": 2.67}, "principal_values_in_HSE06_MHz": [25.1, 19.1, 18.3], "axis_of_b_in_HSE06": "0.97 -0.17 0.14", "quadrupole_coupling_eQVzz/h_MHz": {"HSE06": 23.0, "DD-PBE0": 23.2, "r²SCAN": 22.0, "PBEsol": 21.2}, "η_in_HSE06": 0.56}, {"nucleus": "⁶⁹Ga", "count": 1, "place_Å": "-3.28 0.01 0.66", "from_the_nearest_atom_with_the_most_spin_Å": 3.35, "neighbours": "6 O at 1.87 to 2.18 Å", "spin_on_each_atom": {"HSE06": 0.002, "DD-PBE0": 0.002, "r²SCAN": 0.002, "PBEsol": 0.003}, "spin_in_its_sphere_in_HSE06": {"s": 0.001, "p": 0.001, "d": 0.001}, "isotropic_a_MHz": {"HSE06": 9.15, "DD-PBE0": 8.96, "r²SCAN": 13.2, "PBEsol": 15.7}, "axial_b_MHz": {"HSE06": 1.28, "DD-PBE0": 1.28, "r²SCAN": 1.4, "PBEsol": 1.53}, "principal_values_in_HSE06_MHz": [11.7, 8.06, 7.67], "axis_of_b_in_HSE06": "0.99 0.00 0.11", "quadrupole_coupling_eQVzz/h_MHz": {"HSE06": 8.51, "DD-PBE0": 8.59, "r²SCAN": 8.07, "PBEsol": 7.81}, "η_in_HSE06": 0.87}, {"nucleus": "⁶⁹Ga", "count": 2, "place_Å": "0.02 -1.63 -3.08", "from_the_nearest_atom_with_the_most_spin_Å": 3.49, "neighbours": "6 O at 1.91 to 2.20 Å", "spin_on_each_atom": {"HSE06": 0.0, "DD-PBE0": 0.0, "r²SCAN": 0.0, "PBEsol": 0.001}, "isotropic_a_MHz": {"HSE06": 2.16, "DD-PBE0": 2.16, "r²SCAN": 3.52, "PBEsol": 3.19}, "axial_b_MHz": {"HSE06": 0.45, "DD-PBE0": 0.45, "r²SCAN": 0.46, "PBEsol": 0.47}, "principal_values_in_HSE06_MHz": [3.06, 1.75, 1.68], "axis_of_b_in_HSE06": "-0.04 0.60 0.80", "quadrupole_coupling_eQVzz/h_MHz": {"HSE06": 22.1, "DD-PBE0": 22.2, "r²SCAN": 21.4, "PBEsol": 20.9}, "η_in_HSE06": 0.73}], "agreement_between_methods": {"about": "Each is against HSE06. The overlap is 1 − Σ|s − s′|/Σ(|s| + |s′|) over all atoms, and is 1 where their spins are the same. The counts and the mean are over the shells above that have a principal value of 5 MHz or more in HSE06, and the mean is of the changes' sizes, in the principal value whose axis lies nearest to that of HSE06's largest. DD-PBE0 has nearly HSE06's share of exact exchange in this host, so their agreement is little test.", "DD-PBE0": {"overlap_of_the_atoms'_spins": 1.0, "shells_with_the_same_sign_of_a": "7 of 7", "same_strongest_shell": true, "mean_change_in_the_largest_principal_value_percent": 2}, "r²SCAN": {"overlap_of_the_atoms'_spins": 0.98, "shells_with_the_same_sign_of_a": "7 of 7", "same_strongest_shell": true, "mean_change_in_the_largest_principal_value_percent": 22}, "PBEsol": {"overlap_of_the_atoms'_spins": 0.93, "shells_with_the_same_sign_of_a": "7 of 7", "same_strongest_shell": true, "mean_change_in_the_largest_principal_value_percent": 42}}, "host_crystal": {"space_group": "C2/m", "primitive_cell_Å": ["0.0000 3.0398 0.0000", "-1.3888 0.0000 5.6410", "6.1283 -1.5199 0.0022"], "supercell_matrix": [[-2, -2, -1], [-4, 1, 0], [1, -1, -2]], "nearest_image_Å": 12.6}, "run_times": ["a rough start in PBEsol or PBEsol+U, an HSE06 relaxation, and the couplings in HSE06 and then in the three other methods, in VASP (170 atoms): 9,868 s on 32 vCPUs (Intel Xeon)."]}